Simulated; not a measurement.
{"formula": "FeAl", "space_group": "R-3m", "property": "plasma frequency and Fermi velocity", "method": {"name": "r²SCAN", "program": "The DFT code and BoltzTraP2 26.3.1", "known_error": "In our tests on 28 metals, its plasma frequencies missed the measured ones by 13% in the median and were mostly too high, most of all in the magnets Fe and FeSn, at 1.7 and 2.6 times the measured."}, "notes": ["BoltzTraP2 interpolated the bands from 489 irreducible k-points. The sums over the Fermi surface are at 300 K, without spin–orbit coupling. The plasma frequency is Drude's, unscreened. All electrons are taken to have one mean free path λ, which isn't calculated. Correlations that make electrons heavier are left out.", "These are the figures of the magnetic order that is given, and can change much with that order.", "The remaining notes are on the crystal's structure and ground state.", "r²SCAN puts the magnetic metals Cr, Fe and Co too low in energy beside many of their compounds, so one that has been made can seem unstable, most of all where that element is among its competing phases.", "r²SCAN can give a metal moments that are too large, or that the real one lacks, and can choose the wrong order."], "caution": "The crystal's structure or ground state is in some doubt; see the notes after the results.", "structure": {"cell": {"a": 12.474, "c": 7.613}, "sites": [["Fe", "3a", 0, 0, 0], ["Fe", "18h", 0.0732, 0.9268, 0.2514], ["Fe", "18h", 0.1148, 0.8852, 0.5761], ["Al", "3b", 0, 0, 0.5], ["Al", "18f", 0.3844, 0, 0], ["Al", "18h", 0.1162, 0.8838, 0.9233]], "relaxed_in": "r²SCAN", "starting_structure": "a guess, made by putting other elements into another crystal's structure, and relaxing or resizing it with learned potentials"}, "values": {"plasma_frequency_eV": 3.24, "rms_fermi_velocity_1e5_m_per_s": 2.91, "resistivity_times_mean_free_path_1e-16_ohm_m2": 22.8, "lowest_plasma_frequency_eV": 3.24, "highest_plasma_frequency_eV": 3.25, "resistivity_times_mean_free_path_along_best_axis_1e-16_ohm_m2": 19.8, "resistivity_times_mean_free_path_along_worst_axis_1e-16_ohm_m2": 24.6, "spin_polarisation_of_current_percent": 79}, "ground_state": {"method": "r²SCAN", "program": "dft", "energy_above_hull_meV_per_atom": 11, "magnetic_order": "ferromagnetic", "kind_of_order_is_decided_in_this_method": false}, "notes_on_the_results": {"notes": ["The plasma frequency is 3.25 eV in the ab plane and 3.24 along c, with a root mean square of 3.24.", "The resistivity times λ is 24.6 × 10⁻¹⁶ Ω m² in the ab plane and 19.8 along c, with a harmonic mean of 22.8.", "The mean plasma frequency is 3.07 eV for the majority spin and 1.05 eV for the minority spin, which add in squares. In these sums the two spins have 0.08 and 0.54 states per eV and atom, with root-mean-square velocities of 7.55 and 1.01 × 10⁵ m/s. With one relaxation time, the current's spin polarisation is 79%, in favour of the majority spin.", "The remaining notes are on the crystal's structure and ground state.", "The magnetic order is undecided, since the lowest states are too close to rank with confidence."]}, "run_times": {"this_property": ["r²SCAN single point with band energies, 11 runs (26 atoms, 256 k-points, spin-polarised): from 29 s (bands at 32 k-points) to 85 s (bands at 244 k-points) on 16 vCPUs (AMD EPYC), summing to 13 min.", "BoltzTraP2, band interpolation and Boltzmann transport, 4 runs (26 atoms): from 10 s (21 bands, 32 irreducible k-points) to 22 s (23 bands, 489 irreducible k-points) on 4 vCPUs (AMD EPYC), summing to 59 s.", "Together these used 3.6 vCPU-hours."]}}